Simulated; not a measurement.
{"fragment": "cyclo[C(CCH3)CHCHCHCH]", "formula": "C7H7", "face": "NiAl(110)", "about": "Part of a network of reactions for the thermal atomic layer deposition of NiAl on itself. The slab was cut from the crystal at rev-vdW-DF2's lattice (a = 2.881 Å), and is 6.2 Å thick, with its lowest 50% of atoms held and Al and Ni outermost. In rev-vdW-DF2 it had the lowest surface energy of 8 endings of 5 low-index faces that aren't polar, each in its smallest cell, at chemical potentials midway between those of the film's equilibria with its two neighbouring solids. In rev-vdW-DF2's tests of this slab with Cl, CO and an adatom, a finer k-mesh than the energies' moved an energy of adsorption by up to 0.02 eV (1.2%), a wider cell (where the site was the same) by 0.01 eV (1.1%), and more held layers by 0.04 eV (2.9%), where the percentages are of those energies' mean size.", "method": "Plane-wave PAW DFT. rev-vdW-DF2 made the structures and vibrations, from starts that learned potentials proposed, and r²SCAN+rVV10, optB88-vdW and RPBE are single points on those structures. optB88-vdW is close kin to rev-vdW-DF2, so their agreement shows little, and RPBE has no dispersion, so it binds large fragments too weakly. A star marks what is adsorbed. Each fragment is alone in its cell on a clean face, where a film that grows is crowded and rough. Energies are electronic, with no zero-point energy unless they say so. The slab is Al32Ni32, with its lowest 32 atoms held, in a cell of 0.94 nm² by 22.5 Å, with a dipole correction. Its k-mesh is 2×2 shifted for structures and 3×3 for energies, which are extrapolated from a Gaussian smearing of 0.2 eV. Each energy had a search for lower electronic states. rev-vdW-DF2's also tested for a magnet, and the other methods have spin only where it found one. Free molecules and solids were relaxed in rev-vdW-DF2 too, in cells and meshes of their own, and each method has one cutoff for them and the slab. Atoms count as bonded within 1.22 times the sum of their covalent radii plus 0.1 Å, and hollows of different stacking aren't told apart. Wavenumbers are with the slab held still, so by the reduced mass the stretch of a bond to one of its atoms is too low, by up to about half where that atom is much the lighter.", "search": "The learned potential PET-MAD relaxed 112 starts, which were made by docking it at random sites. It then tried 96 changes to the lowest. Another learned potential relaxed 144 more starts. DFT relaxed 5 of the proposed structures.", "known_errors": ["Against 9 binding energies of H, O and small molecules on Ru, Rh and Ir, derived from measurements, the mean absolute error was 0.33 eV (29% of the mean size) in rev-vdW-DF2, 0.49 (43%) in r²SCAN+rVV10, 0.33 (29%) in optB88-vdW and 0.29 (25%) in RPBE. In rev-vdW-DF2, all of them were too strong. RPBE's error is mostly that of NH₃ and two alkanes, which it binds too weakly or not at all. In rev-vdW-DF2, 7 differences between them of over 0.2 eV (0.61 on average) were 25% off, and 100% had the right sign. So rev-vdW-DF2 missed our pass mark (0.2 eV and 25%, with differences under 50% off and 85% right in sign). Trends between faces are barely tested. No measured case had a halogen, a precursor or a large ligand, or was on Mo or a compound.", "A random 75 early fragments were searched again, about three times as hard and from another seed. In rev-vdW-DF2 that found a state over 0.1 eV lower (3% of a mean formation energy) in 6 of them, by at most 0.8 eV. The larger ones among them had had about 50 to 65 starts on PET-MAD, where later ones have 112."], "first_starts_that_became_something_else_on_PET-MAD": {"[CH3][C]1[C]2[CH][CH][CH][CH]12*": 1}, "formation_energy_eV": {"reaction": "7 CH4(g) → cyclo[C(CCH3)CHCHCHCH]* + 10.5 H2(g)", "rev-vdW-DF2": 7.8, "r²SCAN+rVV10": 8.63, "optB88-vdW": 7.79, "RPBE": 10.05, "range": "2.26 eV, 26% of their mean size (0.84 eV without RPBE)", "signs": "agree"}, "in_rev-vdW-DF2": {"bonded": "C to 1 Al and 1 Ni (×2); C to 1 Ni; C to 1 Al", "bonds_to_the_slab_Å": {"C5–Al(s)": [2.02], "C5–Ni(s)": [2.11], "C6–Ni(s)": [2.15], "C11–Al(s)": [2.44], "C13–Al(s)": [2.24], "C13–Ni(s)": [2.28]}, "own_bonds_Å": {"C1–C5": 1.53, "C5–C6": 1.44, "C6–C7": 1.44, "C7–C9": 1.39, "C9–C11": 1.42, "C6–C13": 1.47, "C11–C13": 1.44}, "bader_charge_e": -1.38, "bader_charges_e": {"C1": -0.01, "C5": -0.78, "C6": -0.09, "C7": -0.07, "C9": -0.03, "C11": -0.18, "C13": -0.42}, "work_function_eV": {"clean": 4.89, "with_it": 4.18}, "d_band_centre_of_the_bonded_atoms_when_clean_eV": -1.53, "largest_move_of_a_slab_atom_Å": 0.21, "wavenumbers_cm-1": "73 101 129 145 188 195 231 249 276 387 464 562 630 669 725 769 806 858 876 891 951 974 1012 1045 1054 1068 1148 1257 1282 1334 1349 1403 1420 1425 1432 2680 2891 2947 2959 3111 3121 3134", "poses_and_their_eV_above_it_on_the_structures_mesh": [["C to 1 Al and 1 Ni (×2); C to 1 Ni; C to 1 Al", 0.0], ["C to 1 Al and 1 Ni (×2); C to 1 Ni (×3); C to 1 Al", 0.06], ["C to 1 Al and 1 Ni; C to 1 Al (×2); C to 1 Ni", 0.08], ["C to 1 Al and 1 Ni (×2); C to 1 Ni (×2)", 0.12], ["C to 1 Al and 2 Ni; C to 1 Al and 1 Ni; C to 1 Al", 0.29]], "structure_Å": "C1 0.00 0.00 2.60; H2 -0.68 0.79 2.24; H3 -0.44 -0.40 3.53; H4 0.96 0.47 2.87; C5 0.13 -1.16 1.61; C6 1.09 -2.16 1.99; C7 2.28 -2.04 2.80; H8 2.72 -1.10 3.12; C9 2.80 -3.31 3.03; H10 3.72 -3.53 3.56; C11 1.97 -4.28 2.41; H12 2.05 -5.36 2.52; C13 0.90 -3.59 1.74; H14 -0.15 -4.00 1.74; Al(s) -1.22 -1.56 0.16; Ni(s) 1.42 -1.47 -0.02; Al(s) 2.24 -4.02 0.00; Ni(s) -0.31 -4.07 -0.13"}, "run_times": ["a search for a fragment's poses with the learned potential PET-MAD (78 atoms): 677 s on 16 vCPUs (AMD EPYC).", "relaxations with a learned potential, and not DFT (78 atoms): 31 s on one shared H100.", "rev-vdW-DF2 relaxation of a slab, 6 runs (64 to 78 atoms): 23 to 85 s each on 16 vCPUs (AMD EPYC).", "rev-vdW-DF2 single point on a slab, with a search for lower electronic states, 4 runs (64 to 78 atoms): 11 to 166 s each on 16 vCPUs (AMD EPYC).", "r²SCAN+rVV10 single point on a slab, with a search for lower electronic states, 2 runs (64 to 78 atoms): 71 to 117 s each on 16 vCPUs (AMD EPYC).", "optB88-vdW single point on a slab, with a search for lower electronic states, 2 runs (64 to 78 atoms): 18 to 26 s each on 16 vCPUs (AMD EPYC).", "RPBE single point on a slab, with a search for lower electronic states, 2 runs (64 to 78 atoms): 17 to 21 s each on 16 vCPUs (AMD EPYC).", "rev-vdW-DF2 force constants of an adsorbate by finite differences in the DFT code, 3 runs (78 atoms): 304 to 330 s each on 16 vCPUs (AMD EPYC)."]}